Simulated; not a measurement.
{"formula": "Na3OsN3", "space_group": "Cmcm", "property": "Mössbauer parameters", "of": {"nucleus": "189Os"}, "method": {"name": "r²SCAN", "program": "dft", "known_error": "These runs use's own PAW data, which differ from the ground state's."}, "notes": ["The parameters are for atoms at rest. Velocities are for the γ ray of 36.2 keV. The coupling is eQVzz, for the ground level's tabulated quadrupole moment Q of +860 mb (Stone, IAEA, INDC(NDS)-0833, 2021).", "The isomer shift is against a source of ¹⁸⁹Ir, from the density at the nucleus by a straight line that is fitted to the measured shifts of 5 sites. So few sites, none of them in an alloy, make the known error itself unsure, and three of them are complex ions, which we calculated in salts of our own choice. We haven't compared this nucleus's calculated couplings with measured ones.", "Spin–orbit coupling is left out, which can move the gradients at and beside Os. In our tests it moved some heavy elements' by next to nothing, and Bi's in Bi₂Se₃ by over half.", "The remaining notes are on the crystal's structure and ground state.", "One of its competing phases is an azide, and r²SCAN makes azides too stable beside N₂. So an azide can seem stable though the real one would release energy by giving off N₂.", "The gap in r²SCAN is typically 20 to 30% too narrow, by our tests."], "values": {"sites": {"Os": {"isomer_shift_mm_per_s": -4.26, "quadrupole_coupling_mm_per_s": 45.72, "Vzz_1e21_V_per_m2": 64.2, "asymmetry": 0.15, "Vzz_axis": "along c"}}}, "structure": {"cell": {"a": 8.359, "b": 10.524, "c": 5.069}, "sites": [["Na", "4c", 0, 0.1029, 0.25], ["Na", "8g", 0.2083, 0.3904, 0.25], ["Os", "4c", 0, 0.7015, 0.25], ["N", "4c", 0, 0.8688, 0.25], ["N", "8g", 0.184, 0.6214, 0.25]], "relaxed_in": "r²SCAN", "starting_structure": "a guess, made by putting other elements into another crystal's structure, and relaxing or resizing it with learned potentials"}, "ground_state": {"method": "r²SCAN", "program": "dft", "energy_above_hull_meV_per_atom": 0, "magnetic_order": "none"}, "notes_on_the_results": {"notes": ["By Löwdin's projections in the DFT code, Os's d orbitals hold 6.15 electrons, and dxy + dx²−y² − (dxz + dyz)/2 − dz² is −0.51, with z along the axis of Vzz. These counts move charge from anions to cations, so they compare only between sites with like neighbours, and to about 0.03 electron. A positive imbalance makes Vzz more positive, but uneven p orbitals, which aren't counted, often outweigh it."]}, "run_times": {"this_property": ["r²SCAN single point with electric field gradients (14 atoms, 192 k-points): 23 s on 4 vCPUs (Intel Xeon).", "r²SCAN single point (14 atoms, 192 k-points): 22 s on 4 vCPUs (Intel Xeon).", "Together these used 3.0 vCPU-minutes."]}}